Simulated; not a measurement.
{"formula": "Ba4Mo3O10", "space_group": "C2/m", "property": "pair of antisites", "of": {"defect": "Ba and Mo on each other's sites", "charge": 0}, "method": {"name": "r²SCAN+U (U = 2.7 eV on Mo) supercell, relaxed in a fixed cell", "program": "dft", "known_error": "It wasn't checked against measurement; in our tests larger cells changed it by up to 0.52 eV, and may change it by more where the two atoms aren't neighbours or leave their sites."}, "notes": ["An element's sites are numbered in the order in which the structure lists them.", "The remaining notes are on the crystal's structure and ground state.", "The crystal's structure is within 0.1 Å of space group Immm.", "r²SCAN+U can choose the wrong magnetic order, or give one to a crystal that really has none.", "With a U, an order of the d orbitals can distort a crystal far more than it really does."], "caution": "Some of these results are doubtful; see the notes after them.", "values": {"energy_to_exchange_two_nearby_atoms_eV": null}, "structure": {"cell": {"a": 5.727, "b": 29.901, "c": 4.004, "beta": 133.89}, "sites": [["Ba", "4g", 0, 0.2967, 0], ["Ba", "4g", 0, 0.431, 0], ["Mo", "2a", 0, 0, 0], ["Mo", "4g", 0, 0.1384, 0], ["O", "2c", 0, 0, 0.5], ["O", "2d", 0, 0.5, 0.5], ["O", "4g", 0, 0.0669, 0], ["O", "4g", 0, 0.2073, 0], ["O", "4h", 0, 0.1373, 0.5], ["O", "4h", 0, 0.3623, 0.5]], "relaxed_in": "r²SCAN+U (U = 2.7 eV on Mo)", "starting_structure": "a calculated one from the Alexandria database"}, "ground_state": {"method": "r²SCAN+U", "program": "dft", "energy_above_hull_meV_per_atom": 23, "magnetic_order": "antiferromagnetic"}, "notes_on_the_results": {"notes": ["Those differ slightly, which adds to the error of any difference between the runs, and can by itself fail a check.", "Its energy isn't settled. The crystal itself has a lower form, into which the defect lets it relax. With both atoms back on their own sites, the supercell of 102 atoms relaxes to 9 meV per atom under the crystal, or 0.91 eV in all. There O has moved furthest, by 0.11 Å, and to within 0.1 Å the space group is P1. In a metal, so small a gain may come from the sampling of k-points. It changes the moments of atoms over 5.2 Å away by up to 0.3 μB, so the supercell has left the crystal's magnetic state. In a supercell of 102 atoms that repeats every 9.2 Å, the calculation gave 5.59 eV for the exchange of Ba1–Mo2 (3.48 Å). The swap is set against the supercell relaxed without it, which lies 0.91 eV under the undistorted crystal. The cell's net moment changed by 2.00 μB. A lone swap's energy in this crystal may be very different, so nothing here counts as a value. A learned potential (PET-OMat) gave DFT its first guess.", "The remaining notes are on the crystal's structure and ground state.", "The crystal's relaxation began in space group I4/mmm with 17 atoms in the primitive cell, and didn't keep that symmetry.", "Another structure of this formula, one from Alexandria in space group Cmmm, lies 11 meV per atom below the crystal.", "The crystal comes out as a metal with its U, which suits insulators: a U favours moments, and an order of charges or orbitals that would open a gap can be missed."]}, "run_times": {"this_property": ["The learned potential PET-OMat, relaxations of a supercell with an antisite pair (102 atoms, 8 defect positions): 2.9 min on 16 vCPUs (AMD EPYC).", "r²SCAN+U relaxation in a fixed cell, 6 runs (102 atoms, 12 k-points, spin-polarised): from 22 min (16 steps) to 50 min (23 steps) on 16 vCPUs (Intel Xeon), summing to 3.7 h.", "r²SCAN+U single point, 5 runs (spin-polarised): from 67 s (34 atoms, 36 k-points) to 12 min (102 atoms, 12 k-points) on 16 vCPUs (Intel Xeon), summing to 40 min.", "r²SCAN+U single point, 2 runs (102 atoms, 112 k-points, spin-polarised): 29 to 45 min each on 32 vCPUs (Intel Xeon).", "r²SCAN+U single point, 2 runs (102 atoms, 12 k-points, spin-polarised): 30 to 36 min each on 16 vCPUs.", "Together these used 127 vCPU-hours.", "Its runs, timed or not, include those on the perfect crystal."]}}